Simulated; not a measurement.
{"formula": "Ge", "space_group": "Fd-3m", "property": "a dopant's or impurity's charge states, levels and formation energy", "of": {"defect": "Si on Ge's site"}, "series": ["Guests on Ge's site in Ge (Fd-3m)", "Si on Ge's site in different crystals"], "results": {"r²SCAN": {"method": {"name": "r²SCAN supercell at one k-point, searched from several starting structures in PBEsol, corrected for its size, and set against HSE06's band edges, with the energies of the states that are stable or nearly so from a larger supercell of 128 atoms at four k-points", "program": "VASP 6.6.1 for the supercells and the alignment of the band edges, and our DFT code for the host's permittivities, gap in HSE06 and competing phases, with our own scripts for the search, the relaxations and the size correction", "known_error": "As it's run here, against 16 measured levels of s and p elements on a site (12 in Si or Ge), this method was 0.09 eV off on average, or 7% of the gap (34% at worst), where guessing mid-gap is 31% off. That passed our mark. It gave no value for 2 more. For impurities of all sorts it missed our pass mark in Ge, since it lacked over a fifth of the levels and it often mistook the change from one guest to another: 29 levels were 24% of the gap off on average, and mostly too high. The tests of the method as it's run here weren't blind: the calculation, and our rules for which values count, were refined after results on those cases had been seen, though nothing was fitted to them. Formation energies were checked only for 8 interstitial 3d metals in Si, and were 0.43 eV (16%) from measured ones on average, and mostly too low.", "formation_energies": "They are VASP's, all lowered by 0.01 eV, which is our DFT code's difference from it on single points at a charge of 0, each with its own elements. That is because VASP's PAW files here are lighter."}, "values": {"host_band_gap_in_HSE06_eV": 0.76, "stable_charges": [0], "transition_levels": [], "formation_energy_with_fermi_level_at_valence_band_top_eV": {"0": 0.04}, "formation_energy_with_fermi_level_in_mid_gap_eV": 0.04, "growth_for_these_energies": {"favours_the_defect": "most", "chemical_potentials_from_elements_at_0_K_eV": {"Si": 0.0, "Ge": 0.0}, "in_equilibrium_with": ["elemental Si"]}}, "bader_charges": {"method": "Bader's partition of r²SCAN's density in our DFT code, on VASP's structures and spins, in units of e. They are usually much smaller than formal charges.", "by_the_cell's_charge": {"0": {"guest": 0.31, "atom_that_it_replaces": 0.0, "nearest_neighbours": [{"element": "Ge", "count": 4, "mean_charge": -0.08, "in_the_perfect_crystal": 0.0}]}}}, "second_code": {"method": "Our DFT code repeated the stable states in r²SCAN as single points on VASP's structures and spins, with its own PAW files and its own energies of the elements. It then searched each for a lower electronic state, with the spin free and the atoms held. The structures, the band edges, any change in a larger supercell and any hydrogen-like estimate are taken from the first calculation, so those aren't checked.", "formation_energy_from_the_elements_in_mid_gap": {"VASP_eV": 0.06, "dft_eV": 0.04}, "search_by_charge": {"0": "It found no state more than 0.05 eV lower."}}}, "HSE06": {"method": {"name": "HSE06 supercell at one k-point, with the atoms relaxed from where r²SCAN left them after a search in PBEsol, and corrected for its size, with r²SCAN's changes of energy in a larger supercell of 128 atoms at four k-points", "program": "Our DFT code, after the semilocal runs in VASP 6.6.1, with our own scripts for the search, the relaxations and the size correction", "known_error": "As it's run here, against 18 measured levels of s and p elements on a site (13 in Si or Ge), this method was 0.08 eV off on average, or 9% of the gap (36% at worst), and mostly too high, where guessing mid-gap is 32% off. That passed our mark. For impurities of all sorts it missed our pass mark in Ge, since it lacked over a fifth of the levels and it often mistook the change from one guest to another: 30 levels were 24% of the gap off on average, and mostly too high. The tests of the method as it's run here weren't blind: the calculation, and our rules for which values count, were refined after results on those cases had been seen, though nothing was fitted to them."}, "values": {"host_band_gap_eV": 0.76, "stable_charges": [0], "transition_levels": []}}, "DD-RSH-CAM": {"method": {"name": "DD-RSH-CAM supercell at one k-point, with the atoms relaxed from where r²SCAN left them after a search in PBEsol, and corrected for its size, with r²SCAN's changes of energy in a larger supercell of 128 atoms at four k-points", "program": "Our DFT code, after the semilocal runs in VASP 6.6.1, with our own scripts for the search, the relaxations and the size correction", "known_error": "As it's run here, against 16 measured levels of s and p elements on a site (13 in Si or Ge), this method was 0.10 eV off on average, or 10% of the gap (42% at worst), and mostly too high, where guessing mid-gap is 31% off. That passed our mark. It gave no value for 2 more. For impurities of all sorts it missed our pass mark in Ge, since it lacked over a fifth of the levels and it often mistook the change from one guest to another: 30 levels were 23% of the gap off on average, and mostly too high. The tests of the method as it's run here weren't blind: the calculation, and our rules for which values count, were refined after results on those cases had been seen, though nothing was fitted to them."}, "values": {"host_band_gap_eV": 0.71, "stable_charges": [0], "transition_levels": []}}}, "agreement": "The functionals r²SCAN, HSE06 and DD-RSH-CAM agree that this defect stays neutral, with no donor or acceptor level. These results aren't independent: the hybrids start from r²SCAN's structures and spins, or from each other's, and try no other charge, and r²SCAN takes HSE06's band edges.", "formation_energy_from_the_elements_in_mid_gap": {"about": "The guest comes from its element at 0 K, and any atom that it replaces returns to its own, so no compound limits their chemical potentials. The Fermi level is in the middle of HSE06's gap, and each method has its own lowest charge there. The elements have r²SCAN's structures and magnetic orders in each method, but for weak moments and moves worth under 0.05 eV, and any change that r²SCAN found in a larger supercell is added in each. Unless it's noted otherwise, the r²SCAN and rev-vdW-DF2 values are VASP's, shifted by our DFT code's difference from it on single points in r²SCAN. The HSE06 value comes from the same code and supercells as its levels, with no dispersion forces. The rev-vdW-DF2 value comes from single points in VASP on r²SCAN's structures and spins, at each charge within 0.5 eV of the lowest in r²SCAN. HSE06's and rev-vdW-DF2's formation energies haven't been checked against measurements.", "r²SCAN": {"program": "VASP, shifted towards our DFT code", "charge": 0, "energy_eV": 0.04}, "HSE06": {"program": "our DFT code", "charge": 0, "energy_eV": 0.05, "by_charge_with_fermi_level_at_valence_band_top_eV": {"0": 0.05}}, "rev-vdW-DF2": {"program": "VASP, shifted towards our DFT code", "charge": 0, "energy_eV": 0.02}, "agreement": {"on_the_sign": "too near zero to tell", "spread_eV": 0.03}}, "explaining_quantities": {"about": "These are for the first supercell, and the charges that came out stable, except those whose energy is only an estimate. Each functional relaxes from the last one's structure, and stops once it's predicted to gain under 8 meV more (16 in r²SCAN, after its first step), so distances may be a few hundredths of an Å off its own minimum, or still the last one's. One k-point can split bonds that should be equal, by as much as 6% for a soft centre in a narrow gap, and so a splitting of that size doesn't show a real distortion. A guest's move off its site may be false too. Orbitals are Kohn–Sham ones at the supercell's one k-point, which misses the band edges, and count from that functional's own valence-band top with no correction for the cell's charge, so they aren't transition levels. The nearest atoms needn't all be bonded.", "host_band_edges_on_r²SCAN's_structure_with_the_mean_potentials_aligned": {"r²SCAN": {"valence_band_top_eV": 0.0, "conduction_band_bottom_eV": 0.39}, "HSE06": {"valence_band_top_eV": -0.14, "conduction_band_bottom_eV": 0.62}}, "host_static_permittivity_in_r²SCAN_principal_values": [17.6, 17.6, 17.6], "r²SCAN": {"moments_and_shares": "within VASP's atomic spheres", "nearest_atoms_of_the_replaced_atom_Å": {"Ge": [2.45, 2.45, 2.46, 2.46]}, "by_charge": {"0": {"no_atom_moved_in_this_functional": true, "nearest_atoms_Å": {"Ge": [2.41, 2.41, 2.42, 2.42]}, "guest_off_its_site_Å": 0.01, "largest_move_of_a_host_atom_Å": 0.05, "the_cell's_moment_μB": 0, "highest_filled_orbital": {"eV": -0.23, "percent_on_the_guest": 1}, "lowest_empty_orbital": {"eV": 1.05, "percent_on_the_guest": 1}}}}, "HSE06": {"moments_and_shares": "Hirshfeld's and Voronoi's, in our DFT code", "nearest_atoms_of_the_replaced_atom_Å": {"Ge": [2.45, 2.45, 2.46, 2.46]}, "by_charge": {"0": {"no_atom_moved_in_this_functional": true, "nearest_atoms_Å": {"Ge": [2.41, 2.41, 2.42, 2.42]}, "guest_off_its_site_Å": 0.01, "largest_move_of_a_host_atom_Å": 0.05, "the_cell's_moment_μB": 0, "highest_filled_orbital": {"eV": -0.31, "percent_on_the_guest": 2}, "lowest_empty_orbital": {"eV": 1.45, "percent_on_the_guest": 2}}}}, "DD-RSH-CAM": {"moments_and_shares": "Hirshfeld's and Voronoi's, in our DFT code", "nearest_atoms_of_the_replaced_atom_Å": {"Ge": [2.45, 2.45, 2.46, 2.46]}, "by_charge": {"0": {"no_atom_moved_in_this_functional": true, "nearest_atoms_Å": {"Ge": [2.41, 2.41, 2.42, 2.42]}, "guest_off_its_site_Å": 0.01, "largest_move_of_a_host_atom_Å": 0.05, "the_cell's_moment_μB": 0, "highest_filled_orbital": {"eV": -0.27, "percent_on_the_guest": 2}, "lowest_empty_orbital": {"eV": 1.3, "percent_on_the_guest": 3}}}}}, "structure": {"host": {"relaxed_in": "r²SCAN", "relaxed_by": "our DFT code", "origin_choice": 2, "cell": {"a": 5.676}, "sites": [["Ge", "8a", 0.125, 0.125, 0.125]], "starting_structure": "a measured one from the Crystallography Open Database"}, "defect_in_r²SCAN": {"supercell_vectors_Å": [[8.515, -8.515, 0.0], [8.515, 0.0, 8.515], [0.0, -8.515, 8.515]], "the_16_nearest_atoms_from_the_guest_by_charge_Å": {"0": [["Ge", -1.4, 1.4, 1.38], ["Ge", 1.4, -1.4, 1.38], ["Ge", 1.39, 1.39, -1.41], ["Ge", -1.39, -1.39, -1.41], ["Ge", 0.0, -2.83, 2.83], ["Ge", -2.84, 0.01, 2.82], ["Ge", 0.0, 2.84, 2.83], ["Ge", 2.84, 0.0, 2.83], ["Ge", 2.83, -2.83, -0.01], ["Ge", 2.83, 2.83, -0.01], ["Ge", -2.83, -2.83, -0.01], ["Ge", -2.83, 2.83, -0.01], ["Ge", 0.0, -2.83, -2.84], ["Ge", 0.0, 2.83, -2.84], ["Ge", -2.83, 0.0, -2.84], ["Ge", 2.83, 0.0, -2.84]]}}}, "notes": {"on all the methods": ["Charges from +2 to −2 were calculated, in a supercell of 54 atoms whose images lie 12.0 Å apart. There, at one mean-value k-point, away from Γ, VASP relaxed 19 defect structures with PBEsol, and then, with r²SCAN, the best at each charge that the defect held. A relaxation stops, often at its first step in the second functional, once it is predicted to gain under 4 meV more in the first or 8 meV in the second (16 after its first step), and that gain is counted. One that runs out of steps may have up to 50 meV left. The size correction (after Kumagai and Oba) uses a static permittivity of 17.6. Across a direct gap of only 0.35 eV that permittivity may be too large, and so the correction too small. Of the structures in PBEsol, 4 began from random distortions, at a charge of 0. Where PBEsol left other forms near the best there, the lowest few were relaxed in r²SCAN too. That stage found no clearly lower state that is counted.", "At a charge of 0, it has 4 Ge at 2.42 Å, where Ge had 4 Ge at 2.46 Å.", "Only the nearest neighbours are listed, so longer bonds may be left out.", "Every value leaves out spin–orbit coupling, which in r²SCAN narrows the host's gap by 0.09 eV (26%).", "The host was relaxed with its symmetry kept. On a coarser k-mesh that both codes took, VASP's gap with the supercell's PAW files differs from our DFT code's in HSE06 by −0.033 eV (−4.3%), and in DD-RSH-CAM by −0.028 eV (−4.0%).", "DD-RSH-CAM's share of exact exchange comes from the electronic permittivity in r²SCAN, and wasn't made self-consistent. Fitted to the screening in the random-phase approximation on r²SCAN's bands, its inverse range is 1.20 Å⁻¹.", "On r²SCAN's lattice Ge's conduction-band bottom lies at Γ in r²SCAN, and in HSE06 the valleys at Γ and L are level to within 0.01 eV. A shallow donor's estimate takes the mass at Γ, which is much lighter, so it is too shallow.", "The search can still miss a lower structure. In 91 settled defects of a random sample, twelve further random starting structures at each charge that they held lowered the least energy at some Fermi level by over 0.1 eV in 11, in r²SCAN's first supercell. The median of those falls was 0.4 eV (17% of the gap), and the largest 1.9 eV. Counting unstable charges too, 27 of 424 states fell by over 0.1 eV. This record's values include no such further random structures.", "To scale any error here, 0.1 eV is 13% of this crystal's gap in HSE06. The tests and other runs of ours that the methods' notes cite mostly used earlier builds of the programs."], "on r²SCAN": ["Aligned by the mean electrostatic potential, HSE06's valence-band top lies 0.14 eV below r²SCAN's, and its conduction-band bottom 0.23 eV above r²SCAN's, whose gap is 0.39 eV with the supercell's settings. Unless it is said below, a deep level stays put while those edges move, so its depth changes by that edge's shift.", "With r²SCAN, VASP also relaxed the states that are stable or nearly so in a larger supercell, of 128 atoms whose images lie 16.1 Å apart, and corrected them likewise. That changed their energies by 0.00 eV at 0. In that cell they and the perfect crystal were last relaxed with four k-points in place of one, which by itself changed their energies by up to 0.01 eV. The results include those changes, while the structures are the first cell's. Any other charge takes the change of the nearest one that was repeated. Counting from the valence-band top, the first cell alone gave no level in the gap.", "The defect is neutral at every Fermi level, with no level in the gap.", "The chemical potentials rest on energies at 0 K in r²SCAN, by our DFT code, of the elements, the host and any competing phases, each relaxed within its symmetry and searched for lower magnetic states in small cells. Those phases were picked from lists of known and predicted crystals by earlier calculations and learned potentials' estimates, so one may have been missed. Unmeasured cells that seem to be only the host with a little of the guest weren't counted."], "on HSE06": ["Our DFT code then relaxed the perfect cell and one of the defect's structures in HSE06, on the same lattice. The perfect cell's atoms hardly moved. The valence-band top is the perfect cell's highest level, moved by HSE06's step from its k-point to the true top, and the gap of 0.8 eV is HSE06's by our DFT code.", "At each structure's end our DFT code searched for a lower electronic state, with the net spin free. The atoms were held in that search, so it can miss a state that is lower only once they have moved. For the states that count it found none more than 0.03 eV lower.", "With r²SCAN, VASP also relaxed the states that are stable or nearly so in a larger supercell, of 128 atoms whose images lie 16.1 Å apart, and corrected them likewise. That changed their energies by 0.00 eV at 0. In that cell they and the perfect crystal were last relaxed with four k-points in place of one, which by itself changed their energies by up to 0.01 eV. HSE06 wasn't run in that cell, and its energies at those charges are given the same changes. Any other charge takes the change of the nearest one that was repeated.", "The defect is neutral at every Fermi level, with no level found in the gap. No positive state was found to be stable in the gap. No negative state was found to be stable in the gap.", "Counting from the valence-band top, the study from r²SCAN's energies, in the same gap, has no level in the gap.", "The defect's own relaxation in HSE06 gained 0.00 eV at 0."], "on DD-RSH-CAM": ["Our DFT code then relaxed the perfect cell and one of the defect's structures in DD-RSH-CAM, on the same lattice. The perfect cell's atoms hardly moved. The valence-band top is the perfect cell's highest level, moved by DD-RSH-CAM's step from its k-point to the true top, and the gap of 0.7 eV is DD-RSH-CAM's by our DFT code. DD-RSH-CAM's share of exact exchange falls from 100% at short range to 6% at long range, which is the inverse of the crystal's electronic permittivity, and is half way between at 0.4 Å.", "At each structure's end our DFT code searched for a lower electronic state, with the net spin free. The atoms were held in that search, so it can miss a state that is lower only once they have moved. For the states that count it found none more than 0.03 eV lower.", "With r²SCAN, VASP also relaxed the states that are stable or nearly so in a larger supercell, of 128 atoms whose images lie 16.1 Å apart, and corrected them likewise. That changed their energies by 0.00 eV at 0. In that cell they and the perfect crystal were last relaxed with four k-points in place of one, which by itself changed their energies by up to 0.01 eV. DD-RSH-CAM wasn't run in that cell, and its energies at those charges are given the same changes. Any other charge takes the change of the nearest one that was repeated.", "The defect is neutral at every Fermi level, with no level found in the gap. No positive state was found to be stable in the gap. No negative state was found to be stable in the gap.", "Counting from the valence-band top, the study from r²SCAN's energies, in HSE06's gap of 0.8 eV, has no level in the gap.", "The defect's own relaxation in DD-RSH-CAM gained 0.00 eV at 0."]}, "run_times": ["HSE06 single point, with a search for lower states, in our DFT code (54 atoms): 136 s on 8 vCPUs (AMD EPYC).", "HSE06 relaxation, with a search for lower states, in our DFT code, 2 runs (54 atoms): 59 to 235 s each on 8 vCPUs (AMD EPYC).", "HSE06 band edges of the host in our DFT code (2 atoms): 6 s on 16 vCPUs (AMD EPYC).", "DD-RSH-CAM single point, with a search for lower states, in our DFT code (54 atoms): 165 s on 8 vCPUs (AMD EPYC).", "DD-RSH-CAM relaxation, with a search for lower states, in our DFT code, 2 runs (54 atoms): 87 to 353 s each on 8 vCPUs (AMD EPYC).", "DD-RSH-CAM band edges of the host in our DFT code (2 atoms): 5 s on 16 vCPUs (AMD EPYC).", "HSE06 single point of a reference in our DFT code, 2 runs (2 atoms): 7 to 16 s each on 8 vCPUs (AMD EPYC).", "r²SCAN single point, with a search for lower states, in our DFT code, 2 runs (54 atoms): 27 to 44 s each on 8 vCPUs (AMD EPYC, Intel Xeon).", "r²SCAN single point of a reference in our DFT code, 2 runs (2 atoms): 2 to 4 s each on 8 vCPUs (AMD EPYC)."]}